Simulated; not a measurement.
{"material": "Ag(111) on RhSi(001) (FeSi structure)", "family": "metal films on silicides and a germanide", "design": {"metal": "Ag(111)", "substrate": "RhSi(001)"}, "interface": "Ag(111) on RhSi(001) (FeSi structure)", "metal_structure": "fcc", "model": "A clean film on a clean face, at 0 K. It is strained to a common cell with at least six of its atoms to a layer, and never to a smaller one or a multiple of that, even where the two lattices match, so it usually meets the face at many different sites. The work of adhesion is the work to part them, or twice the metal's surface energy if that is less. The contact angle follows from it by the Young–Dupré equation.", "method": "r²SCAN+rVV10 with PAW at 450 eV, in the DFT code. The learned potential PET-MAD searched for the face's reconstruction and the film's placing, and DFT relaxed the lowest that it found, with the ceramic's lower half held and the film's outer layers rigid. There is no dipole correction. Each material's crystal and surface energy, and an insulator's band edges, were calculated once beforehand, and aren't among this design's timed runs.", "check_against_measurements": {"summary": "No measurement of wetting was found for these crystals, so the values are unchecked. On insulating oxides and halides, the same method's changes were 0.73 J/m² off, against 0.84 for predicting none.", "properties": {}}, "work_of_adhesion_J_per_m2": 2.11, "work_to_part_J_per_m2": 2.11, "work_to_part_before_sides_relax_J_per_m2": 2.23, "work_to_part_by_PET_MAD_J_per_m2": 1.69, "given_back_as_sides_relax_J_per_m2": {"film": 0.09, "ceramic": 0.03}, "contact_angle_degrees": 45, "metal_surface_energy_J_per_m2": 1.24, "ceramic_surface_energy_mean_of_both_faces_J_per_m2": 1.84, "first_layer_above_highest_ceramic_atom_angstrom": 2.19, "first_layer_to_nearest_ceramic_atom": {"Ag–Rh": {"least_angstrom": 2.6, "mean_angstrom": 2.89, "film_atoms": 15, "film_atoms_near_the_least": 9, "near_means_within_angstrom": 0.35}, "Ag–Si": {"least_angstrom": 2.47, "mean_angstrom": 2.85, "film_atoms": 15, "film_atoms_near_the_least": 8, "near_means_within_angstrom": 0.35}}, "in_the_top_angstrom_of_a_cell_of_the_bare_face": "2 Rh and 2 Si", "area_angstrom2": 109.2, "film_principal_strains": [0.0255, -0.0132], "angle_as_laid_between_film_shortest_in_plane_bond_and_face_shortest_repeat_degrees": 12.5, "k_mesh": [3, 3, 1], "crystals": ["RhSi is indexed in P213, with a = 4.672 Å, as DFT relaxed it. It started from the Materials Project's entry mp-1483, which PET-MAD relaxed first."], "structure_relaxed_by_PET_MAD": {"cell_angstrom": [[4.672, 9.345, 0.0], [-9.345, 4.672, 0.0], [0.0, 0.0, 28.124]], "elements": ["Rh", "Rh", "Rh", "Rh", "Rh", "Si", "Si", "Si", "Si", "Si", "Si", "Si", "Si", "Si", "Si", "Rh", "Rh", "Rh", "Rh", "Rh", "Rh", "Rh", "Rh", "Rh", "Rh", "Si", "Si", "Si", "Si", "Si", "Si", "Si", "Si", "Si", "Si", "Rh", "Rh", "Rh", "Rh", "Rh", "Rh", "Rh", "Rh", "Rh", "Rh", "Si", "Si", "Si", "Si", "Si", "Si", "Si", "Si", "Si", "Si", "Rh", "Rh", "Rh", "Rh", "Rh", "Rh", "Rh", "Rh", "Rh", "Rh", "Si", "Si", "Si", "Si", "Si", "Si", "Si", "Si", "Si", "Si", "Rh", "Rh", "Rh", "Rh", "Rh", "Ag", "Ag", "Ag", "Ag", "Ag", "Ag", "Ag", "Ag", "Ag", "Ag", "Ag", "Ag", "Ag", "Ag", "Ag", "Ag", "Ag", "Ag", "Ag", "Ag", "Ag", "Ag", "Ag", "Ag", "Ag", "Ag", "Ag", "Ag", "Ag", "Ag", "Ag", "Ag", "Ag", "Ag", "Ag", "Ag", "Ag", "Ag", "Ag", "Ag", "Ag", "Ag", "Ag", "Ag", "Ag", "Ag", "Ag", "Ag", "Ag", "Ag", "Ag", "Ag", "Ag", "Ag", "Ag", "Ag", "Ag", "Ag", "Ag", "Ag"], "positions_angstrom": [[-3.872, 5.392, 5.5], [-3.872, 10.064, 5.5], [-8.545, 5.392, 5.5], [0.8, 5.392, 5.5], [0.8, 10.064, 5.5], [-3.092, 7.663, 5.532], [-3.092, 12.335, 5.532], [-7.764, 7.663, 5.532], [1.581, 7.663, 5.532], [-3.092, 2.99, 5.532], [-1.546, 5.428, 6.176], [-1.546, 10.1, 6.176], [-6.218, 5.428, 6.176], [-6.218, 10.1, 6.176], [3.127, 10.1, 6.176], [-0.74, 7.736, 6.316], [-5.412, 3.064, 6.316], [-5.412, 7.736, 6.316], [-5.412, 12.408, 6.316], [-0.74, 3.064, 6.316], [-3.04, 8.623, 7.76], [-7.712, 3.95, 7.76], [1.633, 3.95, 7.76], [1.633, 8.623, 7.76], [-3.039, 3.95, 7.76], [-3.93, 6.275, 7.733], [-3.93, 10.948, 7.733], [0.742, 1.603, 7.733], [0.742, 6.275, 7.733], [0.742, 10.948, 7.733], [-0.737, 8.608, 8.598], [-5.41, 3.935, 8.598], [-5.41, 8.608, 8.598], [3.935, 8.608, 8.598], [-0.737, 3.935, 8.598], [-1.622, 6.295, 8.622], [-1.622, 10.967, 8.622], [-6.295, 6.295, 8.622], [3.05, 6.295, 8.622], [-1.622, 1.622, 8.622], [-3.965, 5.406, 10.057], [-3.967, 10.083, 10.063], [-8.626, 5.403, 10.071], [0.715, 5.417, 10.055], [0.723, 10.082, 10.069], [-3.082, 7.758, 10.09], [-3.079, 12.43, 10.099], [-7.736, 7.759, 10.082], [1.604, 7.764, 10.1], [-3.072, 3.089, 10.085], [-1.617, 5.424, 10.93], [-1.615, 10.086, 10.946], [-6.289, 5.413, 10.955], [-6.279, 10.094, 10.949], [3.065, 10.102, 10.965], [-0.715, 7.753, 10.936], [-5.398, 3.077, 10.935], [-5.382, 7.733, 10.96], [-5.398, 12.435, 10.954], [-0.707, 3.086, 10.925], [-3.103, 8.653, 12.408], [-7.775, 3.951, 12.433], [1.599, 3.976, 12.378], [1.582, 8.647, 12.439], [-3.094, 3.977, 12.391], [-3.944, 6.272, 12.543], [-3.909, 10.952, 12.509], [-8.597, 6.269, 12.501], [0.755, 6.281, 12.53], [0.776, 10.956, 12.481], [-0.768, 8.627, 13.21], [-5.399, 3.991, 13.198], [-5.426, 8.658, 13.264], [3.896, 8.701, 13.25], [-0.706, 4.063, 13.151], [-1.595, 6.306, 13.205], [-1.519, 10.965, 13.222], [-6.264, 6.278, 13.243], [3.12, 6.3, 13.228], [-1.558, 1.695, 13.229], [-0.29, 6.423, 15.603], [-1.057, 3.605, 15.567], [3.05, 10.097, 15.72], [2.415, 7.381, 15.624], [-2.507, 8.283, 15.314], [-3.228, 5.474, 15.371], [-3.848, 2.68, 15.128], [0.273, 9.265, 15.44], [-4.681, 10.14, 15.474], [-5.321, 7.384, 15.609], [-6.037, 4.565, 15.578], [-1.968, 11.086, 15.809], [1.819, 4.542, 15.269], [-8.252, 6.426, 15.349], [-4.092, 12.916, 15.38], [0.769, 7.637, 17.921], [0.159, 4.814, 17.886], [-0.47, 2.034, 17.927], [3.566, 8.544, 17.962], [-1.414, 9.437, 17.933], [-2.066, 6.664, 17.828], [-2.701, 3.874, 17.84], [1.336, 10.445, 17.876], [-3.651, 11.37, 17.944], [-4.182, 8.572, 17.877], [-4.832, 5.768, 17.902], [-0.764, 12.334, 17.934], [-6.419, 10.374, 17.85], [-7.055, 7.605, 17.842], [-7.682, 4.816, 17.86], [1.914, 8.82, 20.271], [1.29, 6.016, 20.271], [0.668, 3.213, 20.271], [0.044, 0.41, 20.271], [-0.267, 10.689, 20.271], [-0.89, 7.886, 20.271], [-1.513, 5.082, 20.271], [-2.136, 2.278, 20.271], [-2.448, 12.558, 20.271], [-3.07, 9.754, 20.271], [-3.694, 6.951, 20.271], [-4.316, 4.148, 20.271], [-5.251, 11.623, 20.271], [-5.874, 8.82, 20.271], [-6.497, 6.016, 20.271], [-0.371, 6.328, 22.624], [-0.994, 3.524, 22.624], [3.056, 10.066, 22.624], [2.433, 7.262, 22.624], [-2.551, 8.197, 22.624], [-3.174, 5.394, 22.624], [-3.797, 2.59, 22.624], [0.252, 9.131, 22.624], [-4.732, 10.066, 22.624], [-5.355, 7.262, 22.624], [-5.978, 4.459, 22.624], [-1.928, 11.0, 22.624], [1.81, 4.459, 22.624], [-8.158, 6.328, 22.624], [-4.109, 12.869, 22.624]]}, "structure_relaxed_by_DFT": {"cell_angstrom": [[4.672, 9.345, 0.0], [-9.345, 4.672, 0.0], [0.0, 0.0, 28.124]], "elements": ["Rh", "Rh", "Rh", "Rh", "Rh", "Si", "Si", "Si", "Si", "Si", "Si", "Si", "Si", "Si", "Si", "Rh", "Rh", "Rh", "Rh", "Rh", "Rh", "Rh", "Rh", "Rh", "Rh", "Si", "Si", "Si", "Si", "Si", "Si", "Si", "Si", "Si", "Si", "Rh", "Rh", "Rh", "Rh", "Rh", "Rh", "Rh", "Rh", "Rh", "Rh", "Si", "Si", "Si", "Si", "Si", "Si", "Si", "Si", "Si", "Si", "Rh", "Rh", "Rh", "Rh", "Rh", "Rh", "Rh", "Rh", "Rh", "Rh", "Si", "Si", "Si", "Si", "Si", "Si", "Si", "Si", "Si", "Si", "Rh", "Rh", "Rh", "Rh", "Rh", "Ag", "Ag", "Ag", "Ag", "Ag", "Ag", "Ag", "Ag", "Ag", "Ag", "Ag", "Ag", "Ag", "Ag", "Ag", "Ag", "Ag", "Ag", "Ag", "Ag", "Ag", "Ag", "Ag", "Ag", "Ag", "Ag", "Ag", "Ag", "Ag", "Ag", "Ag", "Ag", "Ag", "Ag", "Ag", "Ag", "Ag", "Ag", "Ag", "Ag", "Ag", "Ag", "Ag", "Ag", "Ag", "Ag", "Ag", "Ag", "Ag", "Ag", "Ag", "Ag", "Ag", "Ag", "Ag", "Ag", "Ag", "Ag", "Ag", "Ag"], "positions_angstrom": [[-3.872, 5.392, 5.5], [-3.872, 10.064, 5.5], [-8.545, 5.392, 5.5], [0.8, 5.392, 5.5], [0.8, 10.064, 5.5], [-3.092, 7.663, 5.532], [-3.092, 12.335, 5.532], [-7.764, 7.663, 5.532], [1.581, 7.663, 5.532], [-3.092, 2.99, 5.532], [-1.546, 5.428, 6.176], [-1.546, 10.1, 6.176], [-6.218, 5.428, 6.176], [-6.218, 10.1, 6.176], [3.127, 10.1, 6.176], [-0.74, 7.736, 6.316], [-5.412, 3.064, 6.316], [-5.412, 7.736, 6.316], [-5.412, 12.408, 6.316], [-0.74, 3.064, 6.316], [-3.04, 8.623, 7.76], [-7.712, 3.95, 7.76], [1.633, 3.95, 7.76], [1.633, 8.623, 7.76], [-3.039, 3.95, 7.76], [-3.93, 6.275, 7.733], [-3.93, 10.948, 7.733], [0.742, 1.603, 7.733], [0.742, 6.275, 7.733], [0.742, 10.948, 7.733], [-0.737, 8.608, 8.598], [-5.41, 3.935, 8.598], [-5.41, 8.608, 8.598], [3.935, 8.608, 8.598], [-0.737, 3.935, 8.598], [-1.622, 6.295, 8.622], [-1.622, 10.967, 8.622], [-6.295, 6.295, 8.622], [3.05, 6.295, 8.622], [-1.622, 1.622, 8.622], [-3.967, 5.407, 10.057], [-3.962, 10.083, 10.063], [-8.632, 5.398, 10.066], [0.719, 5.417, 10.057], [0.722, 10.078, 10.065], [-3.074, 7.757, 10.103], [-3.076, 12.425, 10.109], [-7.731, 7.752, 10.094], [1.611, 7.759, 10.117], [-3.069, 3.081, 10.097], [-1.604, 5.42, 10.919], [-1.596, 10.079, 10.934], [-6.283, 5.411, 10.944], [-6.266, 10.087, 10.939], [3.076, 10.097, 10.956], [-0.708, 7.745, 10.933], [-5.389, 3.071, 10.928], [-5.377, 7.731, 10.951], [-5.387, 12.426, 10.955], [-0.697, 3.079, 10.916], [-3.08, 8.663, 12.395], [-7.755, 3.959, 12.415], [1.623, 3.987, 12.369], [1.604, 8.656, 12.429], [-3.07, 3.988, 12.371], [-3.93, 6.284, 12.496], [-3.88, 10.949, 12.475], [-8.577, 6.271, 12.462], [0.777, 6.288, 12.498], [0.805, 10.961, 12.446], [-0.762, 8.641, 13.197], [-5.385, 4.017, 13.168], [-5.414, 8.672, 13.25], [3.901, 8.723, 13.244], [-0.692, 4.085, 13.124], [-1.582, 6.325, 13.183], [-1.489, 10.982, 13.201], [-6.256, 6.3, 13.226], [3.143, 6.314, 13.203], [-1.533, 1.724, 13.211], [-0.286, 6.431, 15.568], [-1.056, 3.617, 15.522], [3.042, 10.103, 15.656], [2.397, 7.401, 15.564], [-2.501, 8.3, 15.289], [-3.212, 5.478, 15.332], [-3.823, 2.688, 15.096], [0.266, 9.281, 15.421], [-4.67, 10.164, 15.44], [-5.292, 7.395, 15.556], [-6.04, 4.571, 15.518], [-1.962, 11.104, 15.753], [1.839, 4.549, 15.261], [-8.242, 6.444, 15.299], [-4.086, 12.932, 15.362], [0.774, 7.652, 17.844], [0.176, 4.811, 17.801], [-0.466, 2.043, 17.826], [3.577, 8.548, 17.865], [-1.414, 9.437, 17.842], [-2.067, 6.665, 17.743], [-2.705, 3.883, 17.762], [1.341, 10.455, 17.802], [-3.649, 11.377, 17.859], [-4.173, 8.583, 17.799], [-4.824, 5.77, 17.805], [-0.757, 12.348, 17.841], [-6.421, 10.377, 17.761], [-7.05, 7.604, 17.748], [-7.686, 4.824, 17.776], [1.918, 8.812, 20.142], [1.295, 6.008, 20.142], [0.672, 3.205, 20.142], [0.049, 0.402, 20.142], [-0.262, 10.681, 20.142], [-0.886, 7.878, 20.142], [-1.508, 5.074, 20.142], [-2.132, 2.27, 20.142], [-2.443, 12.55, 20.142], [-3.066, 9.746, 20.142], [-3.689, 6.943, 20.142], [-4.312, 4.14, 20.142], [-5.246, 11.615, 20.142], [-5.869, 8.812, 20.142], [-6.492, 6.008, 20.142], [-0.366, 6.32, 22.494], [-0.989, 3.516, 22.494], [3.06, 10.058, 22.494], [2.437, 7.254, 22.494], [-2.547, 8.189, 22.494], [-3.17, 5.386, 22.494], [-3.793, 2.582, 22.494], [0.257, 9.123, 22.494], [-4.727, 10.058, 22.494], [-5.35, 7.254, 22.494], [-5.973, 4.451, 22.494], [-1.924, 10.992, 22.494], [1.814, 4.451, 22.494], [-8.154, 6.32, 22.494], [-4.104, 12.861, 22.494]]}, "run_times": ["search of a film's placings with PET-MAD (140 atoms): 58 s on 16 vCPUs (AMD EPYC).", "r²SCAN+rVV10 relaxation of a slab, 5 runs (60 to 140 atoms): 107 to 474 s each on 16 vCPUs (AMD EPYC, Intel Xeon)."]}